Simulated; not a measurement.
{"formula": "EuInI3", "space_group": "Cmcm", "property": "Bader charges", "method": {"name": "r²SCAN+rVV10, with Bader's analysis of the density", "program": "our DFT code", "known_error": "In our tests on over 100 crystals, our DFT code's and VASP's mean charges of an element differed by 0.01 e in the median, and by about 0.3 e at most, in perchlorates, where our DFT code's match a calculation with all the electrons."}, "notes": ["A Bader charge is not an oxidation state: in a salt it's usually smaller, and in an alloy it also counts how the atoms share the space.", "Our own script averages the atoms' charges, and gives any maximum of the density on a bond between two like atoms of a non-metal or metalloid to those atoms.", "The values leave out spin–orbit coupling.", "The remaining notes are on the crystal's structure and ground state.", "r²SCAN can make the volume of a compound of divalent Eu 5% too small.", "r²SCAN puts europium's filled 4f states too high, so the real gap may be much wider than r²SCAN's.", "With spin–orbit coupling a gap in r²SCAN+rVV10 is usually too narrow, so it needn't be nearer the real one than the gap without.", "r²SCAN+rVV10 can choose the wrong magnetic order, or give one to a crystal that really has none."], "caution": "The crystal's structure or ground state is in some doubt; see the notes after the results.", "structure": {"cell": {"a": 4.648, "b": 14.97, "c": 11.763}, "sites": [["Eu", "4a", 0, 0, 0], ["In", "4c", 0, 0.2514, 0.25], ["I", "4c", 0, 0.9163, 0.25], ["I", "8f", 0, 0.3576, 0.5591]], "relaxed_in": "r²SCAN+rVV10", "starting_structure": "a calculated one, made by putting other elements into a structure from the Materials Project or the Crystallography Open Database and relaxing it with the learned potential PET-OMat"}, "values": {"mean_charges_e": {"Eu": 1.47, "In": 0.67, "I": -0.71}, "mean_basin_volumes_Å3": {"Eu": 22.1, "In": 31.9, "I": 50.2}}, "ground_state": {"method": "r²SCAN+rVV10", "program": "our DFT code", "energy_above_hull_meV_per_atom": 20, "magnetic_order": "ferromagnetic", "kind_of_order_is_decided_in_this_method": false}, "notes_on_the_results": {"notes": ["The remaining notes are on the crystal's structure and ground state.", "The magnetic order is undecided, since the lowest states are too close to rank with confidence.", "The gap depends on the order: in r²SCAN+rVV10 and on the same k-points, another state, with opposed spins and no net moment, has a gap that is 0.10 eV wider."]}, "run_times": {"this_property": ["Our DFT code, r²SCAN+rVV10 single point with Bader charges (10 atoms, 96 k-points, spin-polarised): 59 s on 16 vCPUs (Intel Xeon)."]}}